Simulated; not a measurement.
{"formula": "AgAlO2", "space_group": "Pna2_1", "property": "point defect", "of": {"defect": "interstitial O"}, "method": {"name": "r²SCAN supercell at one k-point, searched from several starting structures in PBEsol, relaxed in VASP, given its energies by single points in our DFT code, corrected for its size, and set against HSE06's band edges", "program": "VASP 6.6.1 for the supercells' structures, with our DFT code for their energies, our DFT code for the band edges and the permittivity, our DFT code for the search for higher spins, and pydefect 0.10.1 for the correction", "known_error": "This sort of defect wasn't checked systematically, but donors' levels deeper than 0.1 eV were 0.4 eV from measured ones on average, and anion vacancies' 0.6 eV; formation energies were 0.5 eV off for Schottky and Frenkel pairs, nearly all in halides, and a like calculation of neutral oxygen vacancies was 0.8 eV off. All those tests but the oxygen vacancies' had VASP's energies for the supercells, and not our DFT code's. For those energies the cells weren't relaxed again in our DFT code, which would usually change the energies only slightly."}, "notes": ["Charges from +2 to −2 were calculated, in a supercell of 64 atoms whose images lie 10.3 Å apart. There, at one mean-value k-point, away from Γ, VASP relaxed 17 defect structures with PBEsol, and then, with r²SCAN, the best at each charge that the defect held. A relaxation stops, often at its first step in the second functional, once it is predicted to gain under 4 meV more in the first or 8 meV in the second, and that gain is counted. One that runs out of steps may have up to 50 meV left. The size correction (after Kumagai and Oba) uses a static permittivity of 7.6 to 9.8 by axis.", "By these energies the crystal can't form from O₂ at 1000 K and 1 bar (−1.10 eV for O), so, of the growths that its competing phases allow, the one that needs the least of that gas is taken, whether or not it is the best. These energies put the crystal 24 meV per atom above its competing phases of other formulas, which is within the functional's error, so it is taken as level with them, which narrows the chemical potentials' range or fixes them. From its element at 0 K, whatever else that would form, it costs 0.30 eV less.", "The remaining notes are on the crystal's structure and ground state.", "A real form can lie above another if it is made at high pressure or temperature. DFT can also misrank two forms, as r²SCAN puts rutile above anatase, and hcp Co above bcc.", "r²SCAN puts Cu's and Ag's filled d levels too high, so such a compound's gap is typically 0.8 to 1.5 eV too narrow, and can close."], "caution": "Some of these results are doubtful; see the notes after them.", "values": {"host_band_gap_eV": 2.39, "stable_charges": null, "transition_levels": [{"charges": "+1/0", "above_valence_band_eV": null, "below_conduction_band_eV": null}, {"charges": "0/-1", "above_valence_band_eV": null, "below_conduction_band_eV": null}, {"charges": "-1/-2", "above_valence_band_eV": 2.34, "below_conduction_band_eV": 0.05}], "formation_energy_with_fermi_level_at_valence_band_top_eV": {"+1": null, "0": null, "-1": 3.53, "-2": 5.88}, "formation_energy_with_fermi_level_in_mid_gap_eV": null, "growth_for_these_energies": {"chemical_potentials_from_elements_at_0_K_eV": {"O": -0.3}, "in_equilibrium_with": ["the phases into which the crystal would decompose, in its place", "solid Al₂O₃ from the Materials Project", "solid Ag₃O from the Materials Project"]}, "unpaired_electrons": {"+1": 1, "0": null, "-1": 1, "-2": 0}}, "structure": {"cell": {"a": 5.395, "b": 6.97, "c": 5.417}, "sites": [["Ag", "4a", 0.053, 0.135, 0], ["Al", "4a", 0.0643, 0.6245, -0.0002], ["O", "4a", 0.0313, 0.5682, 0.3145], ["O", "4a", 0.1217, 0.1735, 0.4355]], "relaxed_in": "r²SCAN", "starting_structure": "a measured one from the Crystallography Open Database"}, "ground_state": {"method": "r²SCAN", "program": "our DFT code", "energy_above_hull_meV_per_atom": 83, "magnetic_order": "none"}, "notes_on_the_results": {"notes": ["Aligned by the mean electrostatic potential, HSE06's valence-band top lies 0.87 eV below r²SCAN's, and its conduction-band bottom 0.27 eV above r²SCAN's, whose gap is 1.25 eV with the supercell's settings. Unless it is said below, a deep level stays put while those edges move, so its depth changes by that edge's shift.", "The formation energies and levels are from single points in our DFT code with r²SCAN, at the same k-point, on the structures that VASP relaxed: the perfect cell's and the defect's at charges of +2, +1, 0, −1 and −2. The elements' energies are our DFT code's too, as the chemical potentials are. The structures, the spins, the orbitals that decide which states count and the relaxation that follows a capture are VASP's. So are r²SCAN's own gap and band edges above.", "At a charge of −2, it has 2 Al at 1.89 Å and 2 Ag at 2.10 to 2.36 Å, and one O atom has moved 0.8 Å away from it. At a charge of −1, with one unpaired electron and 65% of the atoms' spin on one O and one Ag, it has 2 Al at 1.94 to 2.01 Å and 2 Ag at 2.10 to 2.14 Å, and one O atom has moved 0.8 Å away from it. At a charge of 0, with two unpaired electrons and 51% of the atoms' spin on one O and one Ag, it has 1 Al at 1.93 Å and 2 Ag at 2.04 Å. At a charge of +1, with one unpaired electron and 69% of the atoms' spin on one O and two Ag, it has 1 O at 1.48 Å.", "Where a closed shell's last filled and first empty orbitals lay close in energy and were at least partly localised, our DFT code relaxed it in r²SCAN both without spin and as a triplet. For the charge of +2, where they lay 0.08 eV apart, the triplet puts a hole into the valence band, and so isn't counted as a state of the defect; its total energy is 0.05 eV lower than the closed shell's. With the true, wider gap the defect might hold such a triplet, so the spin at +2 is unsure in r²SCAN. For the charge of 0, where they lay 0.38 eV apart, the triplet was then relaxed in VASP too, and there it lies 0.10 eV lower than the closed shell, and so takes its place. So the spin at 0 is unsure in r²SCAN. No state with opposed spins and no net moment was sought.", "For the charge of +2 the higher spin is passed over only for how its spread carriers are counted. With the true, wider gap the defect might hold them otherwise than in r²SCAN, and that spin might then be the lower. So the energy at a charge of +2 turns on that, and isn't settled. That leaves the list of stable charges unsettled.", "The following capture's numbers are only for information, and aren't settled, since the energy of one of its two charges isn't. At a charge of +1 the defect can capture an electron from the conduction-band bottom, which frees 1.49 eV. Its luminescence isn't settled, since with the atoms held the charge of 0 didn't stay on the defect, so these numbers are only for information. The atoms then move, and give 1.92 eV to phonons, which is more than that, so it gives off no light. Of that relaxation, 0.21 eV is the correction for the cell's size, mostly for the ions' polarisation beyond it. The motion and its forces are only those within the cell. By the forces that set off that motion, the phonons' mean energy is 8 meV, and so the Huang–Rhys factor is 235. The two states' parabolas cross 0.02 eV up, which is the classical barrier to capture without light. Any error in HSE06's gap passes into these energies. The atoms' path between the two charges isn't known, so the phonons' energy, the Huang–Rhys factor and the barrier can't be trusted.", "That near the conduction-band bottom, and at so high a charge, (−1/−2) may not lie in the gap at all, given the error of the correction for the cell's size. Not every starting structure settled in the search for a distortion that traps a hole at a charge of −2, so a lower state at a charge of −1 may have been missed.", "This method gives each carrier all of its band edge's move from r²SCAN to HSE06, or none of it, though a carrier may really take a part. Carriers that several atoms near the defect share are given none, which may leave the calculated state too low at a charge of +1 and 0. Carriers in a wide orbital are given all of it, which raises the calculated state by 1.7 eV at a charge of +2, and may be too much. So the energy at a charge of +2, +1 or 0 turns on that, and isn't settled. That leaves the list of stable charges, the formation energy in mid-gap and the levels (+1/0) and (0/−1) unsettled.", "These further numbers aren't settled. At a charge of −1 the search for a trapped hole found one that is bound by 2.43 eV, but its level reached the gap's other edge, where this method can't follow it.", "These numbers aren't settled, and are only for information. The charges that came out stable are +1, 0, −1 and −2. With the Fermi level at the valence-band top, the formation energy came out at 2.52 eV at a charge of +2, 1.09 eV at +1 and 1.99 eV at 0. Counted from the valence-band top, the runs put the level (+1/0) at 0.90 eV and the level (0/−1) at 1.54 eV. In mid-gap the formation energy came out at 1.99 eV.", "The level (−1/−2) lies inside r²SCAN's own conduction band, and would leave the gap if it moved with that edge to HSE06's. Each charge's spin was chosen in PBEsol, unless a triplet was run as above, and at a k-point that splits degenerate levels, so a higher one may be the true one. Only its likeliest places were calculated, so a lower one may have been missed. Only the nearest neighbours are listed, so longer bonds may be left out.", "The remaining notes are on the crystal's structure and ground state.", "The crystal lies 83 meV per atom above another structure of this formula, a measured one (COD 1509232) in space group P6_3/mmc."]}, "run_times": {"this_property": ["Our DFT code, r²SCAN single point, 7 runs: from 9 s (16 atoms, 54 k-points) to 53 s (65 atoms, 1 k-point, spin-polarised, charged cell) on 4 vCPUs, summing to 4.2 min.", "Our DFT code, HSE06 single point (16 atoms, 90 k-points): 58 s on 16 vCPUs (AMD EPYC).", "Our DFT code, r²SCAN single point with band energies (16 atoms, 108 k-points, bands at 4 k-points): 19 s on 4 vCPUs (AMD EPYC).", "Our DFT code, r²SCAN DFPT Γ-point phonons, permittivity and Born charges with their ground state (16 atoms, 96 k-points, further k-points of its own for the field's response): 84 s on 16 vCPUs (AMD EPYC).", "pydefect, finite-size charge corrections, 27 runs: 2 to 4 s each on 4 vCPUs, summing to 68 s.", "Our DFT code, r²SCAN relaxation of a supercell's atoms, to compare its spins, 4 runs (65 atoms, 1 k-point): from 51 s (3 steps) to 4.7 min (spin-polarised, 6 steps) on 4 vCPUs (Intel Xeon), summing to 9.0 min.", "Its runs, timed or not, include those on the perfect crystal, and any on an element, but not those behind its hull of competing phases."]}}